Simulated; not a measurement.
{"formula": "Cs2BaP2O7", "space_group": "P2_1/c", "property": "effective masses", "method": {"name": "r²SCAN without spin–orbit coupling or phonons, as the bare bands' conductivity masses, averaged over each edge's carriers at 300 K", "program": "The DFT code and BoltzTraP2 26.3.1", "known_error": "We have no test on bands as narrow as its holes', whose masses depend strongly on the functional, and whose real carriers often hop as small polarons, while in our tests the electrons' masses of 12 semiconductors were 8% off HSE06's."}, "notes": ["A carrier's mass is the harmonic mean over directions.", "The distance to the next band is the least at one k-point, among the states within 0.1 eV of the edge.", "A density-of-states mass gives the effective density of states at 300 K, and can lie under the conductivity mass where a band isn't parabolic.", "The remaining notes are on the crystal's structure and ground state.", "The gap in r²SCAN is typically 20 to 30% too narrow, by our tests."], "values": {"electron_mass_mₑ": 0.5, "electron_masses_by_direction_mₑ": {"at 4° from the normal to the ab plane": 0.43, "along b": 0.53, "at 4° from a": 0.55}, "electron_density_of_states_mass_mₑ": 0.49, "effective_density_of_conduction_states_at_300_K_per_cm3": 8.6e+18, "conduction_bottom_at": "Γ", "distance_to_the_next_conduction_band_eV": 0.76, "hole_mass_mₑ": 13, "hole_masses_by_direction_mₑ": {"along b": 11, "at 7° from the normal to the bc plane": 11, "at 7° from c": 21}, "hole_density_of_states_mass_mₑ": 8.5, "effective_density_of_valence_states_at_300_K_per_cm3": 6.2e+20, "valence_top_at": "Γ", "distance_to_the_next_valence_band_eV": 0.0}, "structure": {"cell": {"a": 10.812, "b": 6.219, "c": 15.263, "beta": 118.6}, "sites": [["Cs", "4e", 0.0142, 0.2386, 0.146], ["Cs", "4e", 0.4625, 0.2227, 0.3233], ["Ba", "4e", 0.264, 0.2403, 0.5104], ["P", "4e", 0.1753, 0.7448, 0.1405], ["P", "4e", 0.3198, 0.7211, 0.3634], ["O", "4e", 0.0153, 0.7337, 0.0808], ["O", "4e", 0.2023, 0.6941, 0.7529], ["O", "4e", 0.2373, 0.5665, 0.6112], ["O", "4e", 0.2468, 0.5313, 0.1452], ["O", "4e", 0.2689, 0.4998, 0.3751], ["O", "4e", 0.3099, 0.6098, 0.9317], ["O", "4e", 0.4614, 0.7166, 0.3648]], "relaxed_in": "r²SCAN", "starting_structure": "a measured one from the Crystallography Open Database"}, "ground_state": {"method": "r²SCAN", "program": "dft", "energy_above_hull_meV_per_atom": 0, "magnetic_order": "none"}, "run_times": {"this_property": ["r²SCAN single point with band energies, 6 runs (48 atoms, 12 k-points): from 21 s (bands at 21 k-points) to 2.5 min (bands at 320 k-points) on 16 vCPUs, summing to 7.5 min.", "BoltzTraP2, band interpolation and Boltzmann transport (48 atoms, 14 bands, 331 irreducible k-points): 9 s on 4 vCPUs (AMD EPYC).", "Together these used 2.0 vCPU-hours."]}}